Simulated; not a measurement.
{"series": "Pb adatoms on faces of Ir", "what_changes": "the face", "about": "These values are gathered from the members' own records, and the series may have further members that aren't given here. A pair of members is compared in the methods that have both. The methods disagree on it if two put it in opposite orders, each by more than any stated margin, and it's otherwise too close to tell if one is within that margin. Signs are counted likewise. A percentage is null where the mean size is within the margin. Agreement between methods doesn't show that they're right.", "quantities": [{"quantity": "barrier for hopping, in the easiest direction, in eV", "methods_and_checks": ["Plane-wave PAW in the DFT code. Sites and paths were searched on a learned potential that was corrected to each member's first method, and were converged in every semilocal one, while any hybrid's values are single points. A barrier for hopping is the highest saddle on the lowest route that was found from the adatom's lowest site to a copy of it, less that site's energy. On flat faces, mostly of metals, r²SCAN+rVV10's barriers have a median error of 26% against 87 measurements, which misses our mark of 20%."], "members": [{"member": "Ir(100)", "r²SCAN+rVV10": 0.543, "PBEsol": 0.562, "RPBE": 0.457}, {"member": "Ir(110)", "note": "Its own record lists a doubt.", "PBEsol": 0.375, "r²SCAN+rVV10": 0.352, "RPBE": 0.288}, {"member": "Ir(111)", "r²SCAN+rVV10": 0.094, "PBEsol": 0.086, "RPBE": 0.072}], "agreement": {"margin": 0.02, "all methods": {"on_each_member's_sign": {"agree": 3, "disagree": 0}, "on_each_pair's_order": {"agree": 3, "disagree": 0}}, "PBEsol against r²SCAN+rVV10": {"on_each_member's_sign": {"agree": 3, "disagree": 0}, "on_each_pair's_order": {"agree": 3, "disagree": 0}, "mean_difference": 0.0113, "mean_absolute_difference_as_percent_of_the_mean_size": 5.1, "mean_absolute_difference_in_changes_between_members_as_percent_of_their_mean_size": 6.9}, "RPBE against r²SCAN+rVV10": {"on_each_member's_sign": {"agree": 3, "disagree": 0}, "on_each_pair's_order": {"agree": 3, "disagree": 0}, "mean_difference": -0.0573, "mean_absolute_difference_as_percent_of_the_mean_size": 17.4, "mean_absolute_difference_in_changes_between_members_as_percent_of_their_mean_size": 14.3}}}, {"quantity": "adsorption energy, in eV", "methods_and_checks": ["Plane-wave PAW in the DFT code. Sites and paths were searched on a learned potential that was corrected to each member's first method, and were converged in every semilocal one, while any hybrid's values are single points. An adsorption energy is from the clean slab and the free atom, and is negative where the atom binds. Against 26 measured adsorption energies of metal atoms, nearly all on metals, r²SCAN+rVV10's median error is 26% (0.53 eV; always guessing the measured median gives 15%), and it binds too strongly in 21. That misses our mark of 10%."], "members": [{"member": "Ir(100)", "r²SCAN+rVV10": -5.507, "PBEsol": -5.519, "RPBE": -4.552}, {"member": "Ir(110)", "note": "Its own record lists a doubt.", "PBEsol": -5.489, "r²SCAN+rVV10": -5.345, "RPBE": -4.409}, {"member": "Ir(111)", "r²SCAN+rVV10": -4.599, "PBEsol": -4.654, "RPBE": -3.782}], "agreement": {"margin": 0.02, "all methods": {"on_each_member's_sign": {"agree": 3, "disagree": 0}, "on_each_pair's_order": {"agree": 3, "disagree": 0}}, "PBEsol against r²SCAN+rVV10": {"on_each_member's_sign": {"agree": 3, "disagree": 0}, "on_each_pair's_order": {"agree": 3, "disagree": 0}, "mean_difference": -0.0703, "mean_absolute_difference_as_percent_of_the_mean_size": 1.4, "mean_absolute_difference_in_changes_between_members_as_percent_of_their_mean_size": 14.5}, "RPBE against r²SCAN+rVV10": {"on_each_member's_sign": {"agree": 3, "disagree": 0}, "on_each_pair's_order": {"agree": 3, "disagree": 0}, "mean_difference": 0.903, "mean_absolute_difference_as_percent_of_the_mean_size": 17.5, "mean_absolute_difference_in_changes_between_members_as_percent_of_their_mean_size": 15.2}}}]}